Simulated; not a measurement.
{"formula": "InGa2F9", "space_group": "P321", "property": "Seebeck coefficient against doping and temperature", "of": {"carriers": "electrons"}, "method": {"name": "Boltzmann equation at a constant relaxation time, on HSE06's bands with spin–orbit coupling, as our own script fitted them to its levels and r²SCAN's", "program": "The DFT code and BoltzTraP2 26.3.1", "known_error": "In our only tests with gaps over 1 eV in r²SCAN, on three oxides and TiCoSb, whose gaps reach 2.2 eV, it fell short of all 14 measured coefficients, typically by a third."}, "notes": ["BoltzTraP2 interpolated the bands from 89 k-points that symmetry leaves distinct, and misses further points near the edges by about 1 meV.", "Each mass is that of one parabolic band with as many electrons and the same conductivity or Seebeck coefficient.", "The values without an axis are for grains of all orientations side by side.", "While one sign of carrier conducts, the coefficient depends on how the relaxation time changes with energy, and not on its length. The second set of values has scattering in proportion to the density of states, which in doped crystals missed measurements by more, nearly always falling short, and sometimes had the wrong sign.", "The highest power factor is sought among the dopings of 10¹⁷ to 10²¹ per cm³ that give the coefficient the carriers' own sign, and leave the Fermi level within 0.5 eV of the gap.", "Doping only moves the Fermi level in the static crystal's bands, which is crude at 10²¹ per cm³. Phonon drag and polarons are left out, and whether the crystal can be so doped or so heated isn't calculated.", "The remaining notes are on the crystal's structure and ground state.", "The gap of a halide in r²SCAN is typically 25 to 35% too narrow, by our tests."], "caution": "Some of these results are doubtful; see the notes after them.", "values": {"net_doping_per_cm3": [1e+18, 1e+19, 1e+20, 1e+21], "seebeck_coefficient_microvolt_per_K": {"300 K": [-408, -217, -71, null], "600 K": [-498, -303, -127, null], "900 K": [-551, -354, -170, null]}, "seebeck_coefficient_with_scattering_by_density_of_states_microvolt_per_K": {"300 K": [-360, -174, -47, null], "600 K": [-450, -256, -91, null], "900 K": [-502, -306, -127, null]}, "seebeck_coefficient_by_axis_microvolt_per_K": {"a": {"300 K": [-408, -217, -71, null], "600 K": [-499, -303, -128, null], "900 K": [-552, -355, -170, null]}, "c": {"300 K": [-408, -217, -70, null], "600 K": [-498, -302, -127, null], "900 K": [-550, -353, -168, null]}}, "conductivity_over_relaxation_time_1e18_per_ohm_m_s": {"300 K": [0.054, 0.54, 5.2, null], "600 K": [0.053, 0.53, 5.1, null], "900 K": [0.052, 0.51, 5.0, null]}, "conductivity_over_relaxation_time_by_axis_1e18_per_ohm_m_s": {"a": {"300 K": [0.052, 0.52, 5.0, null], "600 K": [0.051, 0.51, 5.0, null], "900 K": [0.05, 0.5, 4.9, null]}, "c": {"300 K": [0.058, 0.58, 5.6, null], "600 K": [0.057, 0.56, 5.5, null], "900 K": [0.055, 0.55, 5.4, null]}}, "fermi_level_above_the_conduction_band_bottom_eV": {"300 K": [-0.06, 0.01, 0.15, null], "600 K": [-0.17, -0.04, 0.13, null], "900 K": [-0.3, -0.12, 0.1, null]}, "conductivity_mass_in_electron_masses": {"300 K": [0.52, 0.52, 0.54, null], "600 K": [0.53, 0.54, 0.55, null], "900 K": [0.55, 0.55, 0.56, null]}, "seebeck_mass_in_electron_masses": {"300 K": [0.52, 0.52, 0.52, null], "600 K": [0.52, 0.52, 0.52, null], "900 K": [0.52, 0.52, 0.53, null]}, "highest_power_factor_over_relaxation_time_1e10_W_per_m_K2_s": {"300 K": 3.0, "600 K": 8.3, "900 K": 15}, "doping_at_that_power_factor_per_cm3": {"300 K": 3e+19, "600 K": 9e+19, "900 K": 2e+20}, "seebeck_coefficient_at_that_power_factor_microvolt_per_K": {"300 K": -128, "600 K": -132, "900 K": -135}, "gap_of_these_bands_eV": 6.9}, "structure": {"cell": {"a": 5.001, "c": 7.007}, "sites": [["In", "1a", 0, 0, 0], ["Ga", "2d", "1/3", "2/3", 0.3469], ["F", "3f", 0.6174, 0, 0.5], ["F", "6g", 0.0504, 0.3457, 0.1871]], "relaxed_in": "r²SCAN", "starting_structure": "a calculated one, made by putting other elements into a structure from the Materials Project or the Crystallography Open Database and relaxing it with the learned potential PET-OMat"}, "ground_state": {"method": "r²SCAN", "program": "dft", "energy_above_hull_meV_per_atom": 25, "magnetic_order": "none"}, "notes_on_the_results": {"notes": ["The bands are r²SCAN's, corrected by a fit to HSE06's own levels at 37 k-points. Near the edges the fit misses a point that is left out of it by about 3 meV, on average.", "The bands have a gap of 6.90 eV, against a gap of 5.40 eV in r²SCAN with spin–orbit coupling.", "Within 0.3 eV of their bottom, the conduction bands have minima at Γ (one valley).", "A null Seebeck coefficient at one doping is where the Fermi level would lie over 0.5 eV beyond the gap, which wasn't calculated."]}, "run_times": {"this_property": ["r²SCAN+SOC single point with band energies, 3 runs (12 atoms, 72 k-points): from 8 s (bands at 18 k-points) to 21 s (bands at 38 k-points) on 16 vCPUs, summing to 40 s.", "r²SCAN+SOC single point with band energies (12 atoms, 72 k-points, bands at 7 k-points): 23 s on 4 vCPUs (AMD EPYC).", "Gaussian-process model of a hybrid's correction to the bands, 3 runs: 1 to 2 s each on 4 vCPUs (AMD EPYC), summing to 5 s.", "HSE06+SOC single point with band energies, 2 runs (12 atoms, 36 k-points, light settings): 74 s (bands at 12 k-points) and 81 s (bands at 18 k-points) on 16 vCPUs (AMD EPYC).", "BoltzTraP2, band interpolation and Boltzmann transport (12 atoms, 34 bands, 89 irreducible k-points): 11 s on 4 vCPUs (AMD EPYC).", "BoltzTraP2, band interpolation and search for valleys (12 atoms, 34 bands, 89 irreducible k-points): 3 s on 4 vCPUs (AMD EPYC).", "Together these used 55 vCPU-minutes."]}}